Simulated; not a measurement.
{"formula": "Rb2PbSnO4", "space_group": "Pmn2_1", "property": "band gap", "method": {"name": "HSE06, without phonons or spin–orbit coupling, but for the values that name the coupling", "program": "dft", "known_error": "In our tests on 56 compounds of Tl, Pb or Bi, HSE06 without spin–orbit coupling missed the measured gap by 0.5 eV on average, and was usually too wide."}, "notes": ["HSE06's band edges were sought on its k-mesh, at points where the ground state's bands lie at or near their edges, and where its own levels pointed to a narrower gap. So a place that symmetry doesn't fix is usually taken from those bands, and is only rough.", "The change that spin–orbit coupling makes to the gap is from HSE06 made self-consistent with it.", "In our tests on 16 gaps under 4 eV, HSE06 with the coupling was 0.2 eV narrower than measured on average, and it can be 1 eV narrower in an ionic crystal.", "Coordinates of k are in the reciprocal axes of the conventional cell."], "structure": {"cell": {"a": 8.334, "b": 7.097, "c": 5.911}, "sites": [["Rb", "4b", 0.2413, 0.1784, 0], ["Pb", "2a", 0, 0.704, 0.004], ["Sn", "2a", 0, 0.3614, 0.5242], ["O", "2a", 0, 0.4271, 0.8524], ["O", "2a", 0, 0.6028, 0.3557], ["O", "4b", 0.1992, 0.2211, 0.4802]], "relaxed_in": "r²SCAN", "starting_structure": "a calculated one from the Alexandria database"}, "values": {"band_gap_eV": 3.7, "gap_type": "direct", "valence_top_at": "near k = (0.47, 0.5, 0)", "conduction_bottom_at": "near k = (0.47, 0.5, 0)", "least_direct_gap_eV": 3.7, "band_gap_with_spin_orbit_eV": 3.53, "least_direct_gap_with_spin_orbit_eV": 3.53}, "ground_state": {"method": "r²SCAN", "program": "dft", "energy_above_hull_meV_per_atom": 77, "band_gap_eV": 2.99, "band_gap_with_spin_orbit_eV": 2.84, "magnetic_order": "none"}, "run_times": {"this_property": ["HSE06 single point with band energies, 2 runs (16 atoms): 16 s (12 k-points, bands at 3 k-points) and 38 s (36 k-points, bands at 7 k-points) on 16 vCPUs (Intel Xeon).", "HSE06+SOC single point with band energies (16 atoms, 12 k-points, bands at 3 k-points): 1.9 min on 16 vCPUs (Intel Xeon).", "Together these used 45 vCPU-minutes."]}}